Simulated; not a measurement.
{"material": "amorphous Al₆₂Si₂₈Zr₁₀ oxide", "family": "amorphous high-κ oxides", "design": {"base": "Al", "second": "Si", "second_percent": 28, "third": "Zr", "third_percent": 10, "fourth": null, "fourth_percent": 0, "nitrogen": 0}, "nominal_atomic_percent": {"Al": 23.05, "O": 62.83, "Si": 10.41, "Zr": 3.72}, "method": "One cell of this glass, which learned potentials quenched from the melt and DFT then relaxed. One cell's values scatter about the glass's. Springs kept the hot anions from pairing. So fast a quench leaves more disorder than a real glass has, and the composition may really crystallise or unmix. VASP then calculated the cells in r²SCAN+rVV10 at one k-point, without spin. A cell counts as relaxed if no force is over 0.15 eV/Å. A learned potential proposes how the ions follow a strain or a field, and directions in which it slides are pinned. That can leave one cell's modulus a fifth too high. The moduli are Voigt's averages, an upper bound. Neighbours are counted within 1.32 times the cation's usual distance to its three nearest anions, and their means are over the cations. The mean bond length averages each kind of bond's median. The formation energy is from the elements' crystals and molecules, whose runs had their own cutoff and k-meshes, with no correction. The electrons' responses are plain r²SCAN's. The spectrum is of independent electrons on a finer mesh, with the empty bands raised by HSE06's shift. Tauc's line is fitted where α is 30,000 to 200,000 per cm, and no gap is given where it ends well below the cells' lowest transitions. The index is at 633 nm, from ε∞ in a finite field, with that spectrum's dispersion.", "check_against_measurements": {"summary": "Against measurements on dense films and bulk glasses of oxides and oxynitrides, this method's mean error, and its root-mean-square error in a change, were: density 1% low and 5% (45 cases); Young's modulus 18% low and 21% (29 cases); index 1% high and 3% (34 cases); dielectric constant κ 3% low and 37% (76 cases); Tauc gap 13% low and 23% (31 cases, and 1 with no value). Over amorphous materials of all sorts, they were 1% high and 2% for 50 bond lengths, and 1% high and 13% for 53 coordination numbers. No formation energy or thermal conductivity was compared.", "properties": {"density": {"bar": "met", "least_change_taken_as_resolved": "12%"}, "Young's modulus": {"bar": "missed, with an error in a change of 21% (23% among films), against a bar of 11% and 64% for predicting no change", "least_change_taken_as_resolved": "26%"}, "refractive index": {"bar": "missed, with an error in a change of 4.1% among films, against a bar of 3.5% and 19% for predicting no change", "least_change_taken_as_resolved": "7%"}, "dielectric constant κ": {"bar": "missed, with an error in a change of 37% (45% among films), against a bar of 15% and 90% for predicting no change", "least_change_taken_as_resolved": "57%"}, "Tauc gap": {"bar": "missed, with an error in a change of 23%, against a bar of 9% and 39% for predicting no change", "least_change_taken_as_resolved": "26%"}, "mean bond length": {"bar": "missed, with an error in a change of 2.7% among films, against a bar of 2% and 22% for predicting no change", "least_change_taken_as_resolved": "4%"}, "mean coordination number": {"bar": "missed, with an error in a change of 13% (15% among films), against a bar of 10% and 69% for predicting no change", "least_change_taken_as_resolved": "17%"}}}, "atoms_in_the_cell": {"Al": 22, "O": 61, "Si": 10, "Zr": 4}, "density_g_per_cm3": 3.034, "youngs_modulus_gpa": 101.606, "mean_coordination": 4.528, "mean_bond_length_angstrom": 1.816, "formation_energy_ev_per_atom": -3.155, "bulk_modulus_gpa": 69.424, "shear_modulus_gpa": 40.446, "failures": [], "structure_from_the_learned_potential": {"cubic_cell_side_angstrom": 10.683, "positions_angstrom": {"Al": [[6.15, 1.356, 10.548], [10.284, 3.252, 0.635], [6.462, 5.281, 2.805], [3.409, 10.414, 10.398], [6.292, 6.969, 5.344], [7.218, 0.166, 3.791], [10.015, 2.674, 6.174], [6.841, 6.542, 10.432], [2.566, 0.291, 2.631], [0.979, 9.611, 9.225], [0.685, 5.986, 0.876], [4.647, 2.704, 6.89], [2.974, 2.608, 0.348], [0.481, 6.641, 8.212], [7.416, 9.816, 6.319], [2.123, 9.263, 4.651], [9.852, 4.761, 3.279], [1.71, 8.262, 1.472], [1.812, 6.208, 3.815], [4.605, 0.808, 5.126], [5.915, 8.951, 9.123], [5.379, 4.054, 0.362]], "O": [[2.038, 6.565, 1.943], [0.112, 7.685, 0.923], [0.263, 3.432, 3.66], [4.263, 0.93, 6.96], [8.053, 4.311, 2.898], [9.173, 10.11, 6.917], [0.233, 0.582, 8.853], [10.148, 1.289, 5.204], [6.381, 8.402, 0.207], [9.849, 9.248, 9.793], [6.391, 7.2, 8.802], [2.914, 2.649, 3.006], [9.358, 4.261, 5.725], [7.27, 5.824, 6.348], [5.114, 10.479, 10.07], [9.19, 2.31, 1.532], [6.488, 8.477, 6.008], [10.199, 4.842, 1.409], [8.596, 6.849, 10.468], [0.082, 6.122, 3.766], [8.483, 9.98, 4.634], [3.415, 0.045, 4.168], [2.147, 9.249, 2.777], [4.441, 8.958, 8.069], [6.553, 6.673, 3.716], [2.108, 2.637, 9.422], [6.429, 10.076, 2.435], [1.789, 5.838, 7.326], [2.119, 9.192, 0.025], [1.262, 8.217, 8.208], [1.282, 2.925, 1.192], [8.732, 1.974, 7.346], [7.525, 0.127, 0.128], [5.167, 4.111, 3.091], [8.295, 4.405, 8.153], [10.174, 2.836, 9.662], [3.493, 4.388, 0.225], [0.935, 5.788, 9.803], [0.467, 9.547, 5.063], [1.014, 0.967, 2.929], [0.694, 2.783, 7.278], [6.246, 0.308, 5.289], [4.339, 2.632, 5.123], [3.906, 6.37, 8.686], [3.048, 0.845, 1.013], [6.65, 2.798, 1.094], [2.622, 10.643, 8.793], [3.97, 4.014, 7.699], [7.258, 1.947, 9.239], [4.753, 6.446, 6.17], [2.406, 7.506, 4.884], [4.705, 2.388, 10.473], [7.086, 9.982, 8.182], [9.687, 6.447, 7.383], [2.877, 4.887, 4.282], [2.851, 9.494, 6.332], [7.446, 1.814, 3.438], [8.607, 8.903, 1.467], [6.142, 5.598, 1.119], [6.153, 4.734, 9.603], [6.291, 3.205, 7.116]], "Si": [[0.673, 2.193, 8.76], [7.833, 2.756, 2.237], [1.239, 2.527, 2.818], [8.744, 5.296, 6.827], [7.608, 2.95, 8.017], [3.578, 10.228, 7.556], [3.843, 3.701, 3.879], [9.378, 8.151, 0.267], [7.154, 9.532, 1.125], [9.884, 10.42, 5.403]], "Zr": [[2.698, 4.834, 9.014], [3.105, 7.35, 6.919], [8.706, 0.305, 8.847], [5.688, 5.518, 7.845]]}}, "structure_relaxed_by_dft": {"cubic_cell_side_angstrom": 10.664, "positions_angstrom": {"Al": [[6.141, 1.354, 10.518], [10.254, 3.25, 0.622], [6.441, 5.279, 2.805], [3.411, 10.393, 10.382], [6.27, 6.968, 5.328], [7.204, 0.162, 3.788], [10.003, 2.669, 6.137], [6.83, 6.511, 10.403], [2.56, 0.284, 2.624], [0.982, 9.595, 9.213], [0.676, 5.967, 0.883], [4.642, 2.697, 6.894], [2.97, 2.603, 0.342], [0.475, 6.629, 8.204], [7.399, 9.807, 6.315], [2.132, 9.241, 4.642], [9.824, 4.759, 3.281], [1.728, 8.23, 1.471], [1.804, 6.192, 3.815], [4.598, 0.809, 5.123], [5.913, 8.929, 9.102], [5.366, 4.05, 0.355]], "O": [[2.036, 6.533, 1.945], [0.121, 7.671, 0.93], [0.25, 3.424, 3.65], [4.262, 0.925, 6.956], [8.029, 4.307, 2.9], [9.16, 10.093, 6.904], [0.24, 0.581, 8.835], [10.121, 1.281, 5.175], [6.371, 8.383, 0.203], [9.839, 9.245, 9.791], [6.385, 7.186, 8.777], [2.903, 2.645, 3.003], [9.337, 4.255, 5.7], [7.254, 5.82, 6.314], [5.115, 10.46, 10.046], [9.169, 2.303, 1.527], [6.467, 8.468, 6.007], [10.162, 4.831, 1.411], [8.585, 6.837, 10.449], [0.074, 6.121, 3.765], [8.466, 9.949, 4.619], [3.411, 0.048, 4.16], [2.149, 9.223, 2.777], [4.429, 8.931, 8.067], [6.527, 6.687, 3.696], [2.107, 2.64, 9.398], [6.402, 10.064, 2.432], [1.783, 5.817, 7.322], [2.124, 9.171, 0.026], [1.261, 8.2, 8.198], [1.274, 2.925, 1.176], [8.734, 1.974, 7.328], [7.518, 0.128, 0.127], [5.156, 4.108, 3.114], [8.285, 4.409, 8.129], [10.15, 2.839, 9.627], [3.494, 4.384, 0.241], [0.924, 5.775, 9.791], [0.475, 9.517, 5.055], [1.003, 0.957, 2.897], [0.704, 2.77, 7.239], [6.24, 0.312, 5.289], [4.323, 2.627, 5.13], [3.901, 6.37, 8.68], [3.051, 0.846, 1.012], [6.626, 2.791, 1.095], [2.618, 10.627, 8.784], [3.977, 4.018, 7.694], [7.26, 1.952, 9.227], [4.745, 6.427, 6.155], [2.413, 7.487, 4.878], [4.696, 2.383, 10.43], [7.072, 9.971, 8.166], [9.671, 6.45, 7.354], [2.85, 4.869, 4.305], [2.85, 9.477, 6.322], [7.422, 1.811, 3.441], [8.591, 8.888, 1.483], [6.127, 5.587, 1.12], [6.161, 4.735, 9.588], [6.289, 3.192, 7.098]], "Si": [[0.675, 2.194, 8.73], [7.811, 2.754, 2.237], [1.228, 2.52, 2.803], [8.728, 5.3, 6.798], [7.609, 2.946, 7.998], [3.575, 10.207, 7.55], [3.827, 3.693, 3.891], [9.366, 8.139, 0.279], [7.136, 9.515, 1.125], [9.869, 10.389, 5.385]], "Zr": [[2.693, 4.835, 9.007], [3.095, 7.336, 6.908], [8.703, 0.305, 8.837], [5.688, 5.507, 7.821]]}}, "run_times": ["melt and quench on the learned potential PET-MAD-S 1.6 (with VASP's single points, to correct its pressure), 6 runs (97 to 102 atoms): 6,141 to 10,035 s each on 4 vCPUs (AMD EPYC).", "r²SCAN+rVV10 relaxation in VASP, 6 runs (97 to 102 atoms): 238 to 469 s each on 16 vCPUs (AMD EPYC, Intel Xeon).", "r²SCAN response to a field in VASP, 4 runs (97 to 102 atoms): 707 to 1,367 s each on 16 vCPUs (AMD EPYC, Intel Xeon).", "r²SCAN+rVV10 force constants in VASP, 4 runs (97 to 102 atoms): 519 to 1,084 s each on 16 vCPUs (AMD EPYC).", "r²SCAN+rVV10 elastic constants in VASP, 6 runs (97 to 102 atoms): 589 to 1,252 s each on 16 vCPUs (AMD EPYC, Intel Xeon).", "HSE06 levels in VASP, 4 runs (97 to 102 atoms): 127 to 173 s each on 16 vCPUs (AMD EPYC, Intel Xeon).", "r²SCAN optical spectrum in VASP, 4 runs (97 to 102 atoms): 322 to 684 s each on 16 vCPUs (AMD EPYC, Intel Xeon)."]}